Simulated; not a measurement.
{"formula": "Ca3SbP", "space_group": "Pmmn", "property": "large polarons", "method": {"name": "r²SCAN+rVV10, by Fröhlich's model and Feynman's solution of it, from the band masses, the Born charges and the vibrations at Γ, with the response to a field in r²SCAN", "program": "dft", "known_error": "In our tests on six simple semiconductors and halides, the electrons' coupling lay within 20% of the value that follows from measurements in five (listed by Devreese, arXiv:cond-mat/0004497) and was half of it in CuCl (whose measured phonon we took from memory), and holes, edges of d or f bands and compounds of Pb, Bi or Po weren't tested."}, "notes": ["Spin–orbit coupling is left out. Where an edge is made of the levels of Sb, other than s levels, it can change that carrier's mass severalfold, and the other values change with the mass.", "Masses are in electron masses, at the polar phonons' energy from each band edge, and α is the Fröhlich coupling. The model leaves out short-range forces, which can trap a carrier whatever its α.", "The remaining notes are on the crystal's structure and ground state.", "Without spin–orbit coupling, a narrow gap in r²SCAN+rVV10 of a compound of Sb, Te, Hg or Tl can be too wide as well as too narrow."], "caution": "Some of these results are doubtful; see the notes after them.", "values": {"electron_frohlich_coupling": null, "electron_polaron_binding_meV": null, "electron_polaron_mass_m_e": null, "hole_frohlich_coupling": null, "hole_polaron_binding_meV": null, "hole_polaron_mass_m_e": null, "mean_longitudinal_polar_phonon_meV": null}, "structure": {"origin_choice": 2, "cell": {"a": 4.484, "b": 7.081, "c": 8.998}, "sites": [["Ca", "2a", 0.25, 0.25, 0.0741], ["Ca", "4e", 0.25, 0.0103, 0.6591], ["Sb", "2b", 0.25, 0.75, 0.1515], ["P", "2a", 0.25, 0.25, 0.3947]], "relaxed_in": "r²SCAN+rVV10", "starting_structure": "a calculated one from the Alexandria database"}, "ground_state": {"method": "r²SCAN+rVV10", "program": "dft", "energy_above_hull_meV_per_atom": 0, "magnetic_order": "none"}, "notes_on_the_results": {"notes": ["A polar vibration is so soft that the coupling depends on small errors in the forces. The lowest polar one lies at 32 cm⁻¹, and its kinetic energy is 79% Ca and 21% Sb. Adding (2.5 meV)² to the square of each vibration's energy changes the coupling by more than our limit of 8%.", "ε∞ is 8.23 and ε₀ is 33.2, and 1/ε∞ − 1/ε₀, as a mean over directions, is 0.0836. The longitudinal polar modes that screen most lie between 6 and 38 meV. One mean stands for them only roughly. Of all this, only ε∞ counts as a value.", "Electrons, at Γ: the conductivity mass is 0.44, and α uses ⟨√m⟩² = 0.48. Summed over the polar modes, α is 1.75, and with a mean phonon of 18 meV the length √(ħ/2mω) is 21.2 Å. The polaron is bound by 32.1 meV, and its mass is 0.63. By direction and band, the masses run from about 0.27 to 0.88 or more, so one mass stands for them only roughly. None of these numbers for the electrons counts as a value, since they rest on that soft vibration.", "Holes, at Γ: the conductivity mass is 0.51, and α uses ⟨√m⟩² = 0.80. Summed over the polar modes, α is 1.94, and with a mean phonon of 19 meV the length √(ħ/2mω) is 15.7 Å. The polaron is bound by 38.8 meV, and its mass is 1.1. With the band's anisotropy, the coupling is taken to add to the polaron's mass as α = 3.60 would in a round band. By direction and band, the masses run from about 0.19 to 2.8 or more, so one mass stands for them only roughly. None of these numbers for the holes counts as a value, since they rest on that soft vibration.", "With so narrow a calculated gap, ε∞ and a light band's mass can be far off, and the polarons' values with them."]}, "run_times": {"this_property": ["r²SCAN+rVV10 finite-difference Γ-point phonons with their ground state, 2 runs (10 atoms): 63 s (90 k-points) and 5.0 min (320 k-points) on 16 vCPUs (Intel Xeon).", "r²SCAN DFPT permittivity and Born charges with their ground state (10 atoms, 90 k-points, further k-points of its own for the field's response): 56 s on 16 vCPUs (Intel Xeon).", "r²SCAN+rVV10 single point with band energies (10 atoms, 36 k-points, bands at 56 k-points): 10 s on 16 vCPUs (Intel Xeon).", "r²SCAN+rVV10 single point with band energies (10 atoms, 36 k-points, bands at 5 k-points): 11 s on 4 vCPUs (Intel Xeon).", "Together these used 1.9 vCPU-hours."]}}